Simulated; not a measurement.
{"material": "Fd-3m LaMg₂(111) on Fd-3m ZrW₂(111)", "family": "joints between two conductors", "design": {"substrate": "ZrW2", "film": "LaMg2", "fit": 1}, "method": "One abrupt interface between two stoichiometric slabs in vacuum, at 0 K, with the film strained to the substrate. Indices are on the axes of each space group's standard setting. Each crystal was relaxed beforehand in r²SCAN+rVV10 in VASP. The learned potential PET-MAD ranked its faces and endings, and with D3 chose the arrangement, and but for magnetic metals and some other magnets set the film's thinning and inner displacements and each slab's far face, which DFT holds as they are. r²SCAN+rVV10 in our DFT code (PAW, 480 eV, dipole correction) relaxed up to 6 Å on each side of the interface, and the same atoms of each slab alone, for up to three pairs of endings. The values are those of the pair with the highest work of separation less the cost of its two cuts, which is the potential's less what the bare slabs gain in DFT.", "check_against_measurements": {"summary": "The works were compared with published values for 30 pairs. The 6 pairs of solid elements, whose values rest on estimated surface energies, were 0.27 J/m² off (root mean square), but the 24 of a metal on a carbide, nitride or boride, mostly measured as liquid drops and then raised by 28% (the median by which the solid metals' calculated surface energies exceed their liquids' measured surface tensions), were 1.3 J/m² too high on average, and their differences hardly beat predicting none (1.15 against 1.26 J/m²). The work functions of 41 faces, nearly all of elements, were 0.31 eV off, and 0.11 eV too low on average. Works between other compounds, and the distance, are unchecked. About a fifth of the library was added after this comparison: most of its magnets, ordered alloys and semimetals, every crystal of over 24 atoms, and those with Pr, Nd or a noble gas.", "properties": {"work of separation": {"bar": "missed, with an error in a change of 1.18 J/m², against a bar of 0.45 and 1.44 for predicting no change", "least_change_taken_as_resolved": "1.45 J/m²"}, "contact potential": {"bar": "missed, with an error in a change of 0.41 eV, against a bar of 0.30 and 0.82 for predicting no change", "least_change_taken_as_resolved": "0.45 eV"}}}, "warnings": ["Nothing tests how far the two crystals would react in time, or whether this interface could be grown. Other faces, endings or oxygen contents can give very different values."], "caution": "Some of these results are doubtful; see the notes after them.", "substrate": {"formula": "ZrW2", "space_group": "Fd-3m", "lattice_lengths_A": [7.607, 7.607, 7.607], "face": "(111)", "cells_in_the_ending": 1, "outer_planes_before_relaxing": "W₃, Zr at 1.6 Å, W at 2.2 Å, Zr at 2.7 Å", "on_the_relaxed_bare_face": "each element's outermost atom lies at a depth of 0.0 Å for W and 1.5 Å for Zr", "bare_work_function_eV": 5.07}, "film": {"formula": "LaMg2", "space_group": "Fd-3m", "lattice_lengths_A": [8.759, 8.759, 8.759], "face": "(111)", "cells_in_the_ending": 1, "outer_planes_before_relaxing": "Mg₃, La at 1.9 Å, Mg at 2.5 Å", "on_the_relaxed_bare_face": "each element's outermost atom lies at a depth of 0.0 Å for Mg and 1.9 Å for La", "note": "The lattice lengths are the unstrained crystal's, and the bare levels the strained film's.", "bare_work_function_eV": 3.84}, "fit": "3 cells of LaMg₂(111) on 4 of ZrW₂(111), with [11-2] along [10-1], in 100.2 Å² and 126 atoms; the film is strained by +0.3% and +0.3% in the plane and −0.1% along its normal", "values": {"work_of_separation_J_per_m2": 3.54, "shortest_distance_across_A": 2.85, "contact_potential_eV": -1.23}, "standard_errors": {"work_of_separation_J_per_m2": 0.03, "contact_potential_eV": 0.36, "shortest_distance_across_A": 0.01}, "definitions": {"work_of_separation_J_per_m2": "The energy to part the interface into two relaxed slabs, with the film still strained.", "shortest_distance_across_A": "The shortest distance between an atom of the substrate and one of the film.", "contact_potential_eV": "The film's work function less the substrate's, on the bare faces that join.", "standard_errors": "Rough allowances for tied endings, a field in a slab, charge in r²SCAN's bands or a semimetal's gap on the k-mesh. They aren't statistical, and leave out the method's own error."}, "search": ["the learned potential PET-MAD, with D3's dispersion, relaxed 48 placings of 6 pairs of endings, and has a work of separation of 3.53 J/m² for this one", "ZrW₂ ends, before relaxing and in one cell of its face, in W₃, Zr at 1.6 Å, W at 2.2 Å, Zr at 2.7 Å", "LaMg₂ ends, before relaxing and in one cell of its face, in Mg₃, La at 1.9 Å, Mg at 2.5 Å"], "other_endings": ["in the same DFT with LaMg₂ ending in La, Mg at 0.6 Å, La at 1.3 Å, which ranks 0.07 J/m² behind: contact potential −1.95 eV and work of separation 3.47 J/m², with a bare work function of 3.12 eV for LaMg₂ and La–W nearest across (its joined cell's furthest atom, of Mg, moved 1.11 Å; less sure, for the start of a reaction or of mixing)", "in the same DFT with ZrW₂ ending in Zr, W₃ at 1.6 Å, which ranks 1.08 J/m² behind: contact potential +0.96 eV and work of separation 2.69 J/m², with a bare work function of 2.88 eV for ZrW₂ and Mg–W nearest across (its joined cell's furthest atom, of Mg, moved 3.01 Å; less sure, for a rearranged joined cell)", "another pair of endings ties with the first, in this ranking or in the potential's alone, so its values could have come first"], "bonding": "shortest distance across 2.85 Å (Mg–W, the film's atom first); contacts within 1.17 times their covalent radii and 0.7 Å of both atoms' shortest: Mg–W 35.9 per nm² at 2.85–3.12 Å, Mg–Zr 3.0 per nm² at 3.15–3.16 Å, La–W 6.0 per nm² at 3.41–3.42 Å, La–Zr 1.0 per nm² at 3.71 Å", "structure": {"cell_A": [[10.758, 0.0, 0.0], [-5.379, 9.316, 0.0], [0.0, 0.0, 40.32]], "symbols": "Zr W Zr W W W Zr W Zr W W W Zr W Zr W W W Zr W Zr W W W Zr W Zr W W W Zr W Zr W W W Zr W Zr W W W Zr W Zr W W W Zr W Zr W W W Zr W Zr W W W Zr W Zr W W W Zr W Zr W W W La Mg La Mg Mg Mg La Mg La Mg Mg Mg La Mg La Mg Mg Mg La Mg La Mg Mg Mg La Mg La Mg Mg Mg La Mg La Mg Mg Mg La Mg La Mg Mg Mg La Mg La Mg Mg Mg La Mg La Mg Mg Mg", "substrate_atoms": 72, "positions_from_the_learned_potential_A": [[2.7, 1.56, 7.07], [5.39, 0.0, 7.56], [0.01, 3.11, 8.05], [4.04, 0.78, 9.64], [1.35, 0.78, 9.64], [2.7, 3.1, 9.64], [0.0, 3.1, 11.3], [2.69, 1.55, 11.84], [5.38, 0.0, 12.4], [1.35, 2.33, 14.05], [4.03, 2.33, 14.05], [-0.0, 4.66, 14.05], [5.38, 0.0, 15.68], [-0.0, 3.11, 16.23], [2.69, 1.55, 16.8], [-1.38, 3.9, 18.42], [1.36, 3.91, 18.39], [-0.01, 1.53, 18.4], [0.01, 6.22, 7.07], [2.7, 4.66, 7.56], [-2.68, 7.76, 8.05], [1.35, 5.44, 9.64], [-1.34, 5.44, 9.64], [0.01, 7.76, 9.64], [-2.69, 7.76, 11.3], [0.0, 6.21, 11.84], [2.69, 4.66, 12.4], [-1.34, 6.99, 14.05], [1.34, 6.99, 14.05], [2.69, 0.0, 14.05], [2.69, 4.66, 15.68], [-2.69, 7.77, 16.22], [-0.0, 6.21, 16.78], [-4.07, 8.55, 18.39], [-1.32, 8.55, 18.4], [-2.69, 6.18, 18.42], [8.08, 1.56, 7.07], [0.01, 0.0, 7.56], [5.39, 3.11, 8.05], [9.42, 0.78, 9.64], [6.73, 0.78, 9.64], [8.07, 3.1, 9.64], [5.38, 3.1, 11.3], [8.07, 1.55, 11.84], [10.76, 0.0, 12.4], [6.73, 2.33, 14.05], [-1.34, 2.33, 14.05], [5.38, 4.66, 14.05], [-0.0, 0.0, 15.68], [5.38, 3.11, 16.22], [8.07, 1.55, 16.78], [4.02, 3.91, 18.41], [6.75, 3.91, 18.42], [5.39, 1.53, 18.39], [5.39, 6.22, 7.07], [-2.68, 4.66, 7.56], [2.7, 7.76, 8.05], [6.73, 5.44, 9.64], [4.04, 5.44, 9.64], [5.39, 7.76, 9.64], [2.69, 7.76, 11.3], [5.38, 6.21, 11.84], [8.07, 4.66, 12.4], [4.04, 6.99, 14.05], [-4.03, 6.99, 14.05], [8.07, 0.0, 14.05], [8.07, 4.66, 15.69], [2.69, 7.77, 16.23], [5.38, 6.21, 16.78], [1.35, 8.54, 18.43], [4.02, 8.54, 18.43], [2.69, 6.22, 18.43], [2.69, 7.76, 33.25], [0.9, 4.66, 32.93], [-0.89, 7.77, 32.15], [1.79, 3.11, 30.32], [-0.89, 4.66, 30.32], [1.8, 6.21, 30.32], [-0.89, 7.76, 28.44], [2.69, 7.76, 27.81], [0.9, 4.66, 27.18], [-1.79, 9.32, 25.28], [0.9, 7.76, 25.28], [-1.79, 6.21, 25.28], [0.91, 4.64, 23.74], [-0.79, 7.56, 22.89], [2.69, 7.77, 21.87], [-0.0, 6.22, 19.99], [2.62, 4.73, 20.82], [5.47, 0.03, 20.82], [2.69, 1.54, 33.25], [6.27, 7.76, 32.93], [-0.89, 1.56, 32.15], [-3.58, 6.21, 30.32], [4.49, 7.76, 30.32], [-3.58, 9.31, 30.32], [-0.89, 1.55, 28.44], [2.69, 1.55, 27.81], [-4.48, 7.76, 27.18], [-1.79, 3.11, 25.28], [0.9, 1.55, 25.28], [3.59, 9.32, 25.28], [-4.47, 7.78, 23.73], [9.64, 1.56, 22.89], [2.69, 1.55, 20.62], [5.35, 9.23, 20.82], [-2.76, 7.71, 20.82], [-0.02, 3.2, 20.82], [8.07, 4.65, 33.25], [6.27, 1.55, 32.93], [4.49, 4.66, 32.15], [7.17, 0.0, 30.32], [4.49, 1.55, 30.32], [7.18, 3.1, 30.32], [4.49, 4.66, 28.44], [-2.69, 4.66, 27.81], [6.28, 1.55, 27.18], [3.59, 6.21, 25.28], [6.28, 4.66, 25.28], [3.59, 3.11, 25.28], [6.26, 1.55, 23.74], [4.6, 4.85, 22.89], [8.06, 4.66, 21.8], [5.46, 3.08, 20.82], [8.07, 1.55, 19.99], [5.37, 6.21, 19.99]], "relaxed_positions_A": [[2.7, 1.56, 7.07], [5.39, 0.0, 7.56], [0.01, 3.11, 8.05], [4.04, 0.78, 9.64], [1.35, 0.78, 9.64], [2.7, 3.1, 9.64], [0.0, 3.1, 11.3], [2.69, 1.55, 11.84], [5.38, 0.0, 12.4], [1.35, 2.33, 14.04], [4.03, 2.33, 14.05], [-0.0, 4.66, 14.05], [5.38, -0.0, 15.69], [-0.0, 3.11, 16.23], [2.69, 1.55, 16.82], [-1.39, 3.91, 18.43], [1.37, 3.89, 18.42], [0.01, 1.54, 18.42], [0.01, 6.22, 7.07], [2.7, 4.66, 7.56], [-2.68, 7.76, 8.05], [1.35, 5.44, 9.64], [-1.34, 5.44, 9.64], [0.01, 7.76, 9.64], [-2.69, 7.76, 11.3], [0.0, 6.21, 11.84], [2.69, 4.66, 12.4], [-1.34, 6.99, 14.05], [1.34, 6.99, 14.04], [2.69, 0.0, 14.05], [2.69, 4.66, 15.69], [-2.69, 7.76, 16.23], [-0.0, 6.21, 16.81], [-4.06, 8.55, 18.43], [-1.32, 8.55, 18.41], [-2.68, 6.17, 18.41], [8.08, 1.56, 7.07], [0.01, 0.0, 7.56], [5.39, 3.11, 8.05], [9.42, 0.78, 9.64], [6.73, 0.78, 9.64], [8.07, 3.1, 9.64], [5.38, 3.1, 11.3], [8.07, 1.55, 11.84], [10.76, 0.0, 12.4], [6.73, 2.33, 14.05], [-1.35, 2.33, 14.05], [5.38, 4.66, 14.05], [-0.0, 0.0, 15.69], [5.38, 3.11, 16.23], [8.07, 1.56, 16.8], [4.02, 3.9, 18.43], [6.76, 3.91, 18.41], [5.38, 1.53, 18.42], [5.39, 6.22, 7.07], [-2.68, 4.66, 7.56], [2.7, 7.76, 8.05], [6.73, 5.44, 9.64], [4.04, 5.44, 9.64], [5.39, 7.76, 9.64], [2.69, 7.76, 11.3], [5.38, 6.21, 11.84], [8.07, 4.66, 12.4], [4.04, 6.98, 14.04], [-4.04, 6.99, 14.05], [8.07, 0.0, 14.04], [8.07, 4.66, 15.7], [2.69, 7.76, 16.22], [5.38, 6.21, 16.81], [1.37, 8.52, 18.45], [4.01, 8.53, 18.42], [2.69, 6.24, 18.43], [2.69, 7.77, 33.52], [0.9, 4.67, 33.21], [-0.89, 7.78, 32.43], [1.79, 3.12, 30.6], [-0.89, 4.67, 30.59], [1.8, 6.22, 30.59], [-0.89, 7.78, 28.71], [2.69, 7.78, 28.08], [0.9, 4.67, 27.45], [-1.79, 9.33, 25.56], [0.9, 7.78, 25.56], [-1.79, 6.22, 25.56], [0.92, 4.61, 23.87], [-0.83, 7.62, 23.06], [2.68, 7.77, 21.99], [-0.01, 6.23, 19.96], [2.64, 4.73, 20.86], [5.45, 0.01, 20.86], [2.69, 1.56, 33.52], [6.27, 7.77, 33.21], [-0.89, 1.57, 32.43], [-3.59, 6.22, 30.6], [4.49, 7.77, 30.59], [-3.58, 9.33, 30.59], [-0.89, 1.56, 28.71], [2.69, 1.56, 28.08], [-4.48, 7.78, 27.45], [-1.79, 3.12, 25.56], [0.9, 1.56, 25.56], [3.59, 9.33, 25.56], [-4.45, 7.81, 23.88], [9.7, 1.56, 23.05], [2.69, 1.56, 20.53], [5.34, 9.24, 20.86], [-2.73, 7.71, 20.85], [-0.02, 3.17, 20.85], [8.07, 4.66, 33.52], [6.27, 1.56, 33.21], [4.49, 4.67, 32.43], [7.17, 0.01, 30.6], [4.49, 1.56, 30.59], [7.18, 3.12, 30.59], [4.48, 4.67, 28.71], [-2.69, 4.67, 28.08], [6.28, 1.56, 27.45], [3.59, 6.22, 25.56], [6.28, 4.67, 25.56], [3.59, 3.12, 25.56], [6.21, 1.56, 23.88], [4.57, 4.8, 23.06], [8.07, 4.66, 21.88], [5.46, 3.09, 20.85], [8.08, 1.55, 19.96], [5.37, 6.2, 19.96]], "largest_force_eV_per_A": 0.058}, "notes_on_the_results": {"warnings": ["The joined cell has rearranged, moving an atom of La in LaMg₂ by 1.9 Å, and another search could end elsewhere."]}, "run_times": ["structure search with the learned potential PET-MAD and D3 (126 atoms): 348 s on 16 vCPUs (AMD EPYC).", "r²SCAN+rVV10 relaxation of a slab in our DFT code, 7 runs (54 to 126 atoms): 68 to 523 s each on 16 vCPUs (AMD EPYC, Intel Xeon).", "r²SCAN+rVV10 single point of a slab in our DFT code, 7 runs (54 to 126 atoms): 52 to 452 s each on 16 vCPUs (AMD EPYC)."]}